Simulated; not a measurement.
{"formula": "Au4GaGe", "space_group": "P2/m", "property": "relaxed structure and formation energy", "method": {"name": "r²SCAN", "program": "dft", "known_error": "On alloys and other crystals with few anions or none in our tests, it missed measured formation enthalpies by 0.05 eV per atom and volumes by 1.5% on average. Its competing phases and elements may have used any of our builds. Put on one zero, their energies agreed within 0.13 meV per atom in nine of ten, but about one magnetic run in fifty ended in another state."}, "notes": ["The values with spin–orbit coupling rest on a further run, with no atom moved. All the others leave it out.", "The hull is built from a list of measured and predicted phases of these elements, in the same method. Most of those were relaxed by a learned potential and then loosely by DFT, which in a few left the potential's cell as it was.", "In our tests the cohesive energies of 22 transition metals missed by 0.4 eV per atom on average, and a compound carries its elements' errors in proportion.", "The states at the Fermi level are averaged over about 0.1 eV.", "A label such as Au1 counts that element's sites, in the structure's order.", "The formation energy is relative to fcc Au, α-Ga and diamond Ge.", "Our list of phases has no other structure of this formula, so none was compared."], "structure": {"cell": {"a": 3.894, "b": 3.497, "c": 7.953, "beta": 90.04}, "sites": [["Au", "2m", 0.1017, 0, 0.6707], ["Au", "2n", 0.3924, 0.5, 0.1664], ["Ga", "1a", 0, 0, 0], ["Ge", "1h", 0.5, 0.5, 0.5]], "relaxed_in": "r²SCAN", "before_relaxation": {"source": "a calculated one from the Alexandria database", "space_group": "P2/m", "cell": {"a": 3.625, "b": 3.591, "c": 8.497, "beta": 91.94}, "sites": [["Au", "2m", 0.046, 0, 0.6683], ["Au", "2n", 0.437, 0.5, 0.1627], ["Ga", "1a", 0, 0, 0], ["Ge", "1h", 0.5, 0.5, 0.5]]}}, "values": {"formation_energy_eV_per_atom": 0.01, "energy_above_hull_meV_per_atom": 88, "cohesive_energy_eV_per_atom": 3.39, "band_gap_eV": 0.0, "states_at_fermi_level_per_eV_per_atom": 0.3, "unenhanced_sommerfeld_coefficient_mJ_per_K2_per_mol_of_atoms": 0.7, "density_g_per_cm3": 14.27, "volume_Å3_per_atom": 18.05, "magnetic_order": "none", "formation_energy_with_spin_orbit_eV_per_atom": 0.008, "band_gap_with_spin_orbit_eV": 0.0, "states_at_fermi_level_with_spin_orbit_per_eV_per_atom": 0.31, "dimensions_of_bonding": 3, "is_polar": false, "nearest_neighbours_Å": {"Au–Ga": 2.65, "Au–Ge": 2.69}, "neighbours": {"Au1": "1 Ga at 2.65 Å, 4 Ge (2 at 2.70 and 2 at 3.22 Å) and 5 Au (1 at 2.83, 2 at 2.91 and 2 at 2.93 Å)", "Au2": "4 Ga (2 at 2.67 and 2 at 3.23 Å), 1 Ge at 2.69 Å and 5 Au (1 at 2.78, 2 at 2.91 and 2 at 2.93 Å)", "Ga": "10 Au (2 at 2.65, 4 at 2.67 and 4 at 3.23 Å)", "Ge": "10 Au (2 at 2.69, 4 at 2.70 and 4 at 3.22 Å)"}, "shortest_distances_of_other_pairs_Å": {"Ga–Ga": 3.5, "Ge–Ge": 3.5}, "lowest_mixture_of_other_formulas": [{"formula": "Au3Ga2", "space_group": "Pnma", "share_of_atoms": 0.417, "formation_energy_eV_per_atom": -0.187, "structure_is_from": "Alexandria"}, {"formula": "Au", "share_of_atoms": 0.417}, {"formula": "Ge", "share_of_atoms": 0.167}], "energy_above_that_mixture_meV_per_atom": 88}, "notes_on_the_results": {"notes": ["DFT reaches this structure both by itself and after a learned potential has taken the relaxation's first steps. No distortion of lower symmetry was looked for, except any that an order of spins or orbitals brings, so the crystal may be unstable against one.", "The relaxed crystal is itself among the listed phases, one from Alexandria.", "No lower state came from starting with parallel spins."]}, "run_times": {"relaxation_and_ground_state": ["The learned potential PET-MAD, first guess at the structure, which DFT may not use (6 atoms): 10 s on 4 vCPUs (AMD EPYC).", "r²SCAN single point, 6 runs (6 atoms): from 10 s (80 k-points, spin-polarised) to 40 s (800 k-points) on 4 vCPUs (AMD EPYC), summing to 1.9 min.", "r²SCAN relaxation, 2 runs (6 atoms): 12 s (336 k-points, 7 steps) and 16 s (800 k-points, 6 steps) on 16 vCPUs (AMD EPYC).", "r²SCAN relaxation, 2 runs (6 atoms, 128 k-points): 11 s (2 steps) and 29 s (8 steps) on 4 vCPUs (AMD EPYC).", "r²SCAN single point with band energies (6 atoms, 432 k-points, bands at 527 k-points): 8 s on 16 vCPUs (AMD EPYC).", "r²SCAN single point with density of states (6 atoms, 192 k-points, 1,536-point k-mesh for the density of states): 10 s on 16 vCPUs (AMD EPYC).", "r²SCAN+SOC single point with density of states (6 atoms, 192 k-points, 1,536-point k-mesh for the density of states): 30 s on 16 vCPUs (AMD EPYC).", "Together these used 31 vCPU-minutes."]}}